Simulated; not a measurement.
{"material": "amorphous Mg₀.₈Ti₀.₂O₀.₈₇N₀.₂₂ on GaSb", "family": "amorphous insulators on silicon, germanium and other cubic channels", "design": {"channel": "GaSb", "host": "Mg", "guest": "Ti", "share": 0.2, "nitrogen": 0.2}, "what": "one periodic stack of amorphous Mg₀.₈Ti₀.₂O₀.₈₇N₀.₂₂ and GaSb(001), with two interfaces", "formula": "Ga48Mg73Ti18N22O88Sb40", "method": "A stack is periodic, with two abrupt interfaces on GaSb(001), and has no native oxide, interlayer, hydrogen or fixed charge. Both of the channel's faces end in Ga. The insulator has just enough extra anions to take the electrons of the faces' cut bonds. The insulator was melted and quenched between the faces by the learned potential PET-MAD, with every mass set to 25 u, under restraints that keep the channel whole, its back bonds free of anions, the anions apart and the film unpolarised. Then r²SCAN relaxed it for up to about eight steps at one k-point, with the channel's inner planes held, and lined up the two sides by the potentials at their atoms. The insulator's edges are medians over 6 cells of the glass alone, which PET-MAD quenched and r²SCAN relaxed. They are from PBE0 with 1/ε∞ of exact exchange, in one snapshot of PET-MAD's zero-point and 300 K vibrations. The channel's edges are HSE06's at r²SCAN's lattice, with the valence edge raised as spin–orbit coupling raises r²SCAN's. The code is our DFT code, but for the channel's lattice and spin–orbit shift and the glass's ε∞, which are VASP's.", "check_against_measurements": {"summary": "This method failed its check, against internal photoemission from one group on 12 channels and photoemission from seven groups on silicon. Between channels, a change in the insulator's conduction edge over the channel's valence edge was 0.68 eV off (root mean square), where 0.5 was allowed and predicting no change gives 0.70. A change of insulator was 0.69 eV off for electrons, against 0.64, and 0.87 for holes, against 0.92. Without silica, both were about twice as far off as predicting no change. Against internal photoemission, the conduction edges of insulators other than silica lay 0.5 eV too low on silicon, on average, and 0.5 eV too high on germanium. Barriers for holes were 0.7 eV too high on average, and Al₂O₃'s and HfO₂'s on silicon 0.9 to 2.3 eV too high. Nine of the alloy channels weren't compared, SiGe among them. The channel's gap, which the barrier for electrons subtracts, is unchecked, as are the density, the permittivity and the bonds.", "properties": {}}, "caveats": ["The potential feels no long-range field, and it sets where the ions near the interface end up, and so the interface's dipole. Melting eight pairs again in r²SCAN moved their mean barriers by up to 0.7 eV, and the standard errors leave that out.", "A stack has a gap if r²SCAN gives it over 0.3 eV at its one k-point. The others are averaged in, and the mean is unsound if they are the majority.", "By our own rule, a cell is partly crystallised if its cations' strongest Bragg peak is over half a perfect crystal's. Glassy ones have 0.15 to 0.4 of it, and some lie between.", "The hybrid's gaps of these glasses can miss those of real films by about 2 eV either way. Silica's is 9.9 eV against a measured 8.9 (Afanas'ev and Stesmans, 2000)."], "this_stack": {"electron_barrier_ev": 1.678, "hole_barrier_ev": 2.624, "r2scan_gap_at_one_k_point_ev": 1.05}, "mean_of_all_stacks": {"electron_barrier_ev": 1.686, "hole_barrier_ev": 2.619, "percent_with_a_gap": 100.0}, "partly_crystallised": false, "strongest_bragg_peak_of_the_cations": 0.19, "mean_atom_of_the_channel_faces": {"bonds_to_insulator_anions": 1.938, "bonds_to_insulator_cations": 0.438, "bonds_along_the_face": 0.0, "share_with_under_four_bonds": 0.062}, "largest_force_left_ev_angstrom": 0.079, "quench_ps": 13.8, "structure_from_learned_potential": {"lattice_angstrom": [[12.272, 0.0, 0.0], [0.0, 12.272, 0.0], [0.0, 0.0, 34.418]], "sites_fractional": [["Ga", 0.0412, 0.0255, 0.4591], ["Ga", 0.2621, 0.1936, 0.4665], ["Ga", 0.9594, 0.4742, 0.4272], ["Ga", 0.2718, 0.7659, 0.4432], ["Ga", 0.4838, 0.9675, 0.4468], ["Ga", 0.7882, 0.2894, 0.4503], ["Ga", 0.5573, 0.5287, 0.4527], ["Ga", 0.7101, 0.7624, 0.4449], ["Sb", 0.1351, 0.3745, 0.4026], ["Sb", 0.3745, 0.1212, 0.4047], ["Sb", 0.1268, 0.8826, 0.4039], ["Sb", 0.3857, 0.6144, 0.4063], ["Sb", 0.6368, 0.38, 0.4035], ["Sb", 0.8855, 0.125, 0.4087], ["Sb", 0.6187, 0.8855, 0.3952], ["Sb", 0.8659, 0.6482, 0.4019], ["Ga", 0.0016, 0.2492, 0.3591], ["Ga", 0.2518, 0.0016, 0.3573], ["Ga", 0.0051, 0.7567, 0.3573], ["Ga", 0.2542, 0.503, 0.3578], ["Ga", 0.5001, 0.2505, 0.3592], ["Ga", 0.7606, 0.0116, 0.3579], ["Ga", 0.4943, 0.7446, 0.3569], ["Ga", 0.7544, 0.5067, 0.3565], ["Sb", 0.125, 0.125, 0.312], ["Sb", 0.375, 0.375, 0.312], ["Sb", 0.125, 0.625, 0.312], ["Sb", 0.375, 0.875, 0.312], ["Sb", 0.625, 0.125, 0.312], ["Sb", 0.875, 0.375, 0.312], ["Sb", 0.625, 0.625, 0.312], ["Sb", 0.875, 0.875, 0.312], ["Ga", 0.0, 0.0, 0.2674], ["Ga", 0.25, 0.25, 0.2674], ["Ga", 0.0, 0.5, 0.2674], ["Ga", 0.25, 0.75, 0.2674], ["Ga", 0.5, 0.0, 0.2674], ["Ga", 0.75, 0.25, 0.2674], ["Ga", 0.5, 0.5, 0.2674], ["Ga", 0.75, 0.75, 0.2674], ["Sb", 0.125, 0.375, 0.2228], ["Sb", 0.375, 0.125, 0.2228], ["Sb", 0.125, 0.875, 0.2228], ["Sb", 0.375, 0.625, 0.2228], ["Sb", 0.625, 0.375, 0.2228], ["Sb", 0.875, 0.125, 0.2228], ["Sb", 0.625, 0.875, 0.2228], ["Sb", 0.875, 0.625, 0.2228], ["Ga", 0.0, 0.25, 0.1783], ["Ga", 0.25, 0.0, 0.1783], ["Ga", 0.0, 0.75, 0.1783], ["Ga", 0.25, 0.5, 0.1783], ["Ga", 0.5, 0.25, 0.1783], ["Ga", 0.75, 0.0, 0.1783], ["Ga", 0.5, 0.75, 0.1783], ["Ga", 0.75, 0.5, 0.1783], ["Sb", 0.125, 0.125, 0.1337], ["Sb", 0.375, 0.375, 0.1337], ["Sb", 0.125, 0.625, 0.1337], ["Sb", 0.375, 0.875, 0.1337], ["Sb", 0.625, 0.125, 0.1337], ["Sb", 0.875, 0.375, 0.1337], ["Sb", 0.625, 0.625, 0.1337], ["Sb", 0.875, 0.875, 0.1337], ["Ga", 0.9996, 0.9991, 0.087], ["Ga", 0.2546, 0.2439, 0.0885], ["Ga", 0.0076, 0.4974, 0.0883], ["Ga", 0.247, 0.7474, 0.0882], ["Ga", 0.5051, 0.9974, 0.0861], ["Ga", 0.7526, 0.2446, 0.0892], ["Ga", 0.5049, 0.5011, 0.0885], ["Ga", 0.7458, 0.7518, 0.0874], ["Sb", 0.1338, 0.3684, 0.0414], ["Sb", 0.3821, 0.1263, 0.0421], ["Sb", 0.1231, 0.8707, 0.0427], ["Sb", 0.3773, 0.6242, 0.0434], ["Sb", 0.6445, 0.3833, 0.0456], ["Sb", 0.8643, 0.1161, 0.0401], ["Sb", 0.6259, 0.8723, 0.0356], ["Sb", 0.8831, 0.6306, 0.0465], ["Ga", 0.976, 0.2647, 0.0003], ["Ga", 0.2595, 0.9896, 0.9996], ["Ga", 0.9833, 0.7578, 0.9948], ["Ga", 0.3044, 0.4567, 0.9993], ["Ga", 0.5062, 0.2742, 0.0044], ["Ga", 0.7633, 0.9725, 0.9831], ["Ga", 0.4537, 0.7847, 0.9951], ["Ga", 0.7965, 0.4856, 0.0002], ["Mg", 0.6704, 0.492, 0.7039], ["Mg", 0.3133, 0.6548, 0.9372], ["O", 0.2522, 0.5589, 0.7919], ["Mg", 0.0183, 0.4763, 0.6182], ["Mg", 0.3926, 0.8363, 0.512], ["Mg", 0.4184, 0.3425, 0.8351], ["Mg", 0.5301, 0.2813, 0.4915], ["Mg", 0.9198, 0.3422, 0.5584], ["N", 0.6142, 0.4978, 0.7604], ["O", 0.072, 0.1683, 0.6713], ["O", 0.1884, 0.9881, 0.6932], ["O", 0.7385, 0.8433, 0.4896], ["O", 0.6797, 0.1233, 0.8561], ["O", 0.7594, 0.6369, 0.6963], ["O", 0.9175, 0.0939, 0.8372], ["N", 0.5783, 0.6432, 0.6314], ["O", 0.2929, 0.7425, 0.839], ["O", 0.3988, 0.3695, 0.7761], ["O", 0.8868, 0.4481, 0.8855], ["Mg", 0.0361, 0.4508, 0.8646], ["O", 0.6968, 0.2201, 0.4888], ["Mg", 0.451, 0.2806, 0.9246], ["N", 0.8781, 0.1583, 0.7512], ["N", 0.3732, 0.2282, 0.4999], ["Mg", 0.5397, 0.3512, 0.7459], ["O", 0.8794, 0.8142, 0.7787], ["O", 0.1367, 0.1245, 0.8712], ["O", 0.5252, 0.4484, 0.4984], ["Mg", 0.6699, 0.8785, 0.8124], ["O", 0.2921, 0.2589, 0.9102], ["O", 0.2407, 0.6582, 0.5999], ["Mg", 0.1859, 0.4057, 0.7954], ["Mg", 0.7661, 0.3662, 0.8576], ["N", 0.1767, 0.4209, 0.611], ["O", 0.2299, 0.7512, 0.4949], ["N", 0.6433, 0.7257, 0.7862], ["Mg", 0.3904, 0.286, 0.5575], ["O", 0.0384, 0.641, 0.6301], ["O", 0.5653, 0.2613, 0.5493], ["O", 0.7474, 0.3398, 0.6974], ["Ti", 0.6288, 0.5799, 0.8044], ["O", 0.2036, 0.7682, 0.9212], ["Ti", 0.234, 0.6387, 0.7452], ["O", 0.0087, 0.8949, 0.6284], ["Mg", 0.5331, 0.935, 0.6924], ["Mg", 0.1499, 0.2843, 0.6425], ["O", 0.0579, 0.3041, 0.5317], ["O", 0.4166, 0.6924, 0.539], ["Mg", 0.7843, 0.1407, 0.8089], ["Mg", 0.6504, 0.2119, 0.6857], ["O", 0.6449, 0.5784, 0.5576], ["O", 0.6361, 0.2202, 0.7453], ["Ti", 0.6581, 0.1672, 0.9193], ["Mg", 0.534, 0.1547, 0.5933], ["O", 0.9613, 0.749, 0.6953], ["N", 0.7217, 0.0323, 0.9338], ["O", 0.8719, 0.1799, 0.552], ["O", 0.9283, 0.493, 0.6691], ["Mg", 0.1555, 0.8767, 0.5159], ["N", 0.3188, 0.9607, 0.883], ["Ti", 0.2664, 0.5962, 0.8475], ["Mg", 0.652, 0.9436, 0.5307], ["Mg", 0.9567, 0.664, 0.574], ["Mg", 0.9373, 0.1684, 0.6077], ["Mg", 0.1843, 0.8363, 0.8066], ["Mg", 0.0426, 0.1394, 0.5314], ["Mg", 0.8105, 0.5897, 0.8783], ["Mg", 0.0059, 0.0182, 0.9547], ["Mg", 0.5171, 0.7747, 0.7506], ["O", 0.4045, 0.3612, 0.9773], ["Ti", 0.2412, 0.404, 0.9048], ["O", 0.506, 0.1351, 0.9], ["Ti", 0.9996, 0.9353, 0.5726], ["Ti", 0.2865, 0.9091, 0.6661], ["Mg", 0.1414, 0.1945, 0.9254], ["Mg", 0.4303, 0.5278, 0.7729], ["O", 0.5816, 0.2343, 0.9593], ["Ti", 0.5291, 0.0886, 0.8505], ["O", 0.9466, 0.3273, 0.6147], ["O", 0.6943, 0.794, 0.9328], ["O", 0.1294, 0.5905, 0.867], ["Mg", 0.9127, 0.3267, 0.9237], ["O", 0.7729, 0.8912, 0.8625], ["Mg", 0.933, 0.1205, 0.6963], ["Mg", 0.699, 0.699, 0.5221], ["N", 0.169, 0.5369, 0.7152], ["O", 0.3522, 0.1303, 0.7326], ["O", 0.6398, 0.0514, 0.6872], ["Mg", 0.093, 0.8583, 0.7072], ["O", 0.0745, 0.7988, 0.5618], ["Mg", 0.9867, 0.7238, 0.754], ["O", 0.3854, 0.6499, 0.7368], ["O", 0.2286, 0.9264, 0.6189], ["Mg", 0.3984, 0.0738, 0.5231], ["O", 0.3316, 0.5478, 0.655], ["Mg", 0.6076, 0.4202, 0.5526], ["Mg", 0.0976, 0.0265, 0.6436], ["Mg", 0.8482, 0.8353, 0.9149], ["N", 0.4121, 0.1578, 0.8224], ["Ti", 0.7966, 0.2834, 0.7488], ["O", 0.5144, 0.9786, 0.5012], ["Mg", 0.5279, 0.7018, 0.5786], ["Ti", 0.6917, 0.5757, 0.6095], ["O", 0.7178, 0.5705, 0.9667], ["Mg", 0.1853, 0.616, 0.6601], ["Mg", 0.252, 0.6711, 0.5434], ["Mg", 0.8951, 0.8834, 0.6684], ["O", 0.4082, 0.9929, 0.6656], ["O", 0.6677, 0.0787, 0.5731], ["N", 0.5313, 0.2361, 0.6447], ["O", 0.4844, 0.558, 0.8252], ["N", 0.0108, 0.9589, 0.5085], ["Mg", 0.3259, 0.2289, 0.7747], ["O", 0.9138, 0.4005, 0.9774], ["O", 0.3804, 0.1319, 0.5774], ["Mg", 0.8298, 0.3666, 0.6508], ["O", 0.6413, 0.6014, 0.8925], ["Ti", 0.6315, 0.662, 0.94], ["Mg", 0.638, 0.0573, 0.745], ["O", 0.6439, 0.6434, 0.4703], ["O", 0.7601, 0.3613, 0.5487], ["Mg", 0.7194, 0.0322, 0.6373], ["Mg", 0.1345, 0.7795, 0.6157], ["O", 0.684, 0.4313, 0.6288], ["O", 0.3924, 0.8513, 0.4554], ["O", 0.2909, 0.9533, 0.5321], ["N", 0.3539, 0.8816, 0.9735], ["Ti", 0.5281, 0.387, 0.6389], ["N", 0.8218, 0.6671, 0.6162], ["O", 0.7605, 0.5241, 0.8283], ["Ti", 0.2983, 0.5077, 0.6027], ["Mg", 0.402, 0.025, 0.7711], ["N", 0.0991, 0.3769, 0.9142], ["Ti", 0.7262, 0.2127, 0.542], ["O", 0.9615, 0.9646, 0.7106], ["Mg", 0.1966, 0.1684, 0.7132], ["O", 0.4813, 0.6836, 0.9523], ["O", 0.0206, 0.6535, 0.958], ["O", 0.9217, 0.3725, 0.745], ["O", 0.9805, 0.5036, 0.559], ["Mg", 0.8798, 0.5237, 0.5128], ["Mg", 0.4609, 0.624, 0.6788], ["O", 0.6351, 0.8084, 0.5606], ["O", 0.7454, 0.8758, 0.6477], ["Mg", 0.8764, 0.9722, 0.76], ["N", 0.8953, 0.3966, 0.4692], ["O", 0.8408, 0.1248, 0.6491], ["Mg", 0.8859, 0.8402, 0.511], ["N", 0.1742, 0.0221, 0.9535], ["N", 0.1179, 0.1521, 0.4753], ["O", 0.5308, 0.7758, 0.6939], ["Mg", 0.6374, 0.9069, 0.8966], ["Mg", 0.903, 0.82, 0.8356], ["Mg", 0.1328, 0.4296, 0.5516], ["Mg", 0.5016, 0.5264, 0.8802], ["O", 0.5217, 0.9428, 0.7499], ["O", 0.2612, 0.4113, 0.8486], ["O", 0.2772, 0.271, 0.6769], ["O", 0.9948, 0.1914, 0.9527], ["O", 0.7345, 0.0033, 0.7842], ["Mg", 0.7796, 0.6849, 0.754], ["O", 0.5002, 0.3713, 0.882], ["O", 0.9019, 0.8818, 0.9706], ["Ti", 0.0334, 0.0258, 0.8588], ["Mg", 0.0003, 0.4925, 0.7226], ["N", 0.0735, 0.0732, 0.5851], ["Mg", 0.8843, 0.4646, 0.7937], ["O", 0.1398, 0.7657, 0.7565], ["Mg", 0.4193, 0.5289, 0.5311], ["O", 0.3138, 0.9252, 0.8], ["O", 0.855, 0.9062, 0.5649], ["N", 0.4399, 0.4319, 0.5877], ["O", 0.9146, 0.7191, 0.8816], ["O", 0.7712, 0.2601, 0.9049], ["O", 0.0544, 0.8973, 0.8313], ["Mg", 0.01, 0.268, 0.7773], ["O", 0.3464, 0.5644, 0.8916], ["O", 0.1688, 0.26, 0.7647], ["Ti", 0.2598, 0.9065, 0.9302], ["Mg", 0.7601, 0.815, 0.5959], ["Mg", 0.0646, 0.6993, 0.9045], ["Ti", 0.3806, 0.8806, 0.8456], ["O", 0.9163, 0.5891, 0.7592], ["O", 0.9566, 0.9779, 0.9016], ["Mg", 0.6665, 0.7434, 0.6678], ["Mg", 0.0396, 0.3011, 0.4762], ["O", 0.0307, 0.4029, 0.8114], ["Ti", 0.8982, 0.6404, 0.6629], ["N", 0.5, 0.437, 0.6896], ["Mg", 0.2993, 0.1248, 0.8693], ["O", 0.7918, 0.3059, 0.8045], ["O", 0.8638, 0.6793, 0.5245], ["Mg", 0.251, 0.0354, 0.5787], ["Mg", 0.3212, 0.4215, 0.691], ["N", 0.5314, 0.9302, 0.8486], ["O", 0.215, 0.7726, 0.6762], ["Mg", 0.8147, 0.044, 0.8801], ["Mg", 0.4034, 0.1622, 0.6772], ["O", 0.2642, 0.5121, 0.5411], ["Mg", 0.0658, 0.4969, 0.9594], ["O", 0.236, 0.512, 0.9544]]}, "structure_after_r2scan": {"lattice_angstrom": [[12.272, 0.0, 0.0], [0.0, 12.272, 0.0], [0.0, 0.0, 34.418]], "sites_fractional": [["Ga", 0.0339, 0.0243, 0.4586], ["Ga", 0.2533, 0.1952, 0.4665], ["Ga", 0.9529, 0.4735, 0.4281], ["Ga", 0.2679, 0.7643, 0.4423], ["Ga", 0.4783, 0.9667, 0.4465], ["Ga", 0.7826, 0.287, 0.4497], ["Ga", 0.5507, 0.5265, 0.4523], ["Ga", 0.7067, 0.758, 0.4445], ["Sb", 0.1304, 0.3765, 0.4031], ["Sb", 0.3699, 0.1216, 0.4055], ["Sb", 0.1246, 0.8838, 0.404], ["Sb", 0.3826, 0.6134, 0.4063], ["Sb", 0.6344, 0.3802, 0.403], ["Sb", 0.8815, 0.1235, 0.4088], ["Sb", 0.6154, 0.8846, 0.3957], ["Sb", 0.865, 0.6492, 0.4025], ["Ga", 1.0, 0.2477, 0.3594], ["Ga", 0.2517, 0.0008, 0.3572], ["Ga", 0.0048, 0.7567, 0.3573], ["Ga", 0.2524, 0.5014, 0.3576], ["Ga", 0.4983, 0.249, 0.3597], ["Ga", 0.7578, 0.0091, 0.3579], ["Ga", 0.493, 0.7437, 0.357], ["Ga", 0.7539, 0.5069, 0.3565], ["Sb", 0.125, 0.125, 0.312], ["Sb", 0.375, 0.375, 0.312], ["Sb", 0.125, 0.625, 0.312], ["Sb", 0.375, 0.875, 0.312], ["Sb", 0.625, 0.125, 0.312], ["Sb", 0.875, 0.375, 0.312], ["Sb", 0.625, 0.625, 0.312], ["Sb", 0.875, 0.875, 0.312], ["Ga", 0.0, 0.0, 0.2674], ["Ga", 0.25, 0.25, 0.2674], ["Ga", 0.0, 0.5, 0.2674], ["Ga", 0.25, 0.75, 0.2674], ["Ga", 0.5, 0.0, 0.2674], ["Ga", 0.75, 0.25, 0.2674], ["Ga", 0.5, 0.5, 0.2674], ["Ga", 0.75, 0.75, 0.2674], ["Sb", 0.125, 0.375, 0.2228], ["Sb", 0.375, 0.125, 0.2228], ["Sb", 0.125, 0.875, 0.2228], ["Sb", 0.375, 0.625, 0.2228], ["Sb", 0.625, 0.375, 0.2228], ["Sb", 0.875, 0.125, 0.2228], ["Sb", 0.625, 0.875, 0.2228], ["Sb", 0.875, 0.625, 0.2228], ["Ga", 0.0, 0.25, 0.1783], ["Ga", 0.25, 0.0, 0.1783], ["Ga", 0.0, 0.75, 0.1783], ["Ga", 0.25, 0.5, 0.1783], ["Ga", 0.5, 0.25, 0.1783], ["Ga", 0.75, 0.0, 0.1783], ["Ga", 0.5, 0.75, 0.1783], ["Ga", 0.75, 0.5, 0.1783], ["Sb", 0.125, 0.125, 0.1337], ["Sb", 0.375, 0.375, 0.1337], ["Sb", 0.125, 0.625, 0.1337], ["Sb", 0.375, 0.875, 0.1337], ["Sb", 0.625, 0.125, 0.1337], ["Sb", 0.875, 0.375, 0.1337], ["Sb", 0.625, 0.625, 0.1337], ["Sb", 0.875, 0.875, 0.1337], ["Ga", 0.998, 0.9994, 0.0869], ["Ga", 0.2544, 0.2435, 0.0886], ["Ga", 0.0076, 0.4978, 0.0884], ["Ga", 0.2463, 0.7465, 0.0881], ["Ga", 0.5046, 0.9982, 0.086], ["Ga", 0.7507, 0.2451, 0.089], ["Ga", 0.504, 0.5025, 0.0884], ["Ga", 0.744, 0.7525, 0.0873], ["Sb", 0.1298, 0.3656, 0.0415], ["Sb", 0.3792, 0.1251, 0.0417], ["Sb", 0.1199, 0.869, 0.0426], ["Sb", 0.3734, 0.6217, 0.0426], ["Sb", 0.6415, 0.3829, 0.0454], ["Sb", 0.8601, 0.1138, 0.0399], ["Sb", 0.621, 0.8698, 0.0352], ["Sb", 0.8815, 0.6299, 0.0469], ["Ga", 0.9705, 0.2634, 0.0005], ["Ga", 0.2544, 0.9897, 0.0], ["Ga", 0.9775, 0.7565, 0.9943], ["Ga", 0.2961, 0.4542, 0.999], ["Ga", 0.5013, 0.2746, 0.0045], ["Ga", 0.7585, 0.9691, 0.983], ["Ga", 0.4473, 0.7834, 0.995], ["Ga", 0.7915, 0.4861, 0.001], ["Mg", 0.6621, 0.491, 0.7044], ["Mg", 0.306, 0.6513, 0.9374], ["O", 0.2429, 0.5542, 0.7919], ["Mg", 0.0091, 0.4754, 0.6186], ["Mg", 0.3838, 0.8348, 0.5112], ["Mg", 0.4111, 0.3377, 0.8349], ["Mg", 0.5229, 0.2802, 0.4912], ["Mg", 0.9137, 0.3392, 0.5596], ["N", 0.6032, 0.4952, 0.7601], ["O", 0.056, 0.1643, 0.6696], ["O", 0.1771, 0.9878, 0.693], ["O", 0.7305, 0.84, 0.4895], ["O", 0.6694, 0.1205, 0.8558], ["O", 0.7498, 0.6365, 0.6959], ["O", 0.908, 0.0912, 0.8368], ["N", 0.5688, 0.6407, 0.6311], ["O", 0.2851, 0.7382, 0.8393], ["O", 0.3914, 0.3652, 0.7762], ["O", 0.8766, 0.4458, 0.886], ["Mg", 0.0256, 0.4494, 0.8649], ["O", 0.6905, 0.2182, 0.4886], ["Mg", 0.4439, 0.2785, 0.9248], ["N", 0.8664, 0.156, 0.7513], ["N", 0.3657, 0.2285, 0.4999], ["Mg", 0.5305, 0.3483, 0.7444], ["O", 0.8725, 0.8136, 0.7782], ["O", 0.1278, 0.1221, 0.8715], ["O", 0.5183, 0.4466, 0.4982], ["Mg", 0.6601, 0.8758, 0.8128], ["O", 0.2842, 0.2566, 0.9106], ["O", 0.2308, 0.657, 0.5994], ["Mg", 0.1748, 0.4026, 0.7959], ["Mg", 0.7555, 0.3639, 0.8581], ["N", 0.1677, 0.4201, 0.6108], ["O", 0.2236, 0.7508, 0.4941], ["N", 0.6352, 0.7236, 0.7861], ["Mg", 0.3801, 0.2856, 0.5577], ["O", 0.028, 0.6396, 0.63], ["O", 0.5614, 0.2622, 0.5496], ["O", 0.7363, 0.3412, 0.6982], ["Ti", 0.6194, 0.5775, 0.8036], ["O", 0.1963, 0.7655, 0.9222], ["Ti", 0.2238, 0.6352, 0.7455], ["O", 0.9974, 0.8925, 0.6278], ["Mg", 0.5204, 0.9323, 0.6924], ["Mg", 0.1337, 0.2819, 0.641], ["O", 0.0497, 0.3019, 0.5317], ["O", 0.4081, 0.6906, 0.5387], ["Mg", 0.7732, 0.1372, 0.8085], ["Mg", 0.6497, 0.2062, 0.6841], ["O", 0.6361, 0.5781, 0.5574], ["O", 0.6273, 0.2167, 0.7447], ["Ti", 0.6496, 0.1645, 0.9194], ["Mg", 0.5258, 0.1529, 0.5929], ["O", 0.9527, 0.7458, 0.6956], ["N", 0.7134, 0.03, 0.9339], ["O", 0.8606, 0.1815, 0.5536], ["O", 0.9168, 0.4902, 0.6691], ["Mg", 0.1472, 0.8756, 0.5144], ["N", 0.3095, 0.9566, 0.8836], ["Ti", 0.2585, 0.5913, 0.8476], ["Mg", 0.6442, 0.9427, 0.531], ["Mg", 0.946, 0.659, 0.5733], ["Mg", 0.9251, 0.1667, 0.6092], ["Mg", 0.1755, 0.8328, 0.8072], ["Mg", 0.0329, 0.1375, 0.5311], ["Mg", 0.8011, 0.5878, 0.8782], ["Mg", 0.998, 0.0175, 0.9548], ["Mg", 0.5091, 0.7717, 0.7502], ["O", 0.3982, 0.36, 0.9775], ["Ti", 0.2323, 0.4011, 0.9048], ["O", 0.4974, 0.1309, 0.9011], ["Ti", 0.991, 0.933, 0.5713], ["Ti", 0.2749, 0.9082, 0.6658], ["Mg", 0.1331, 0.1921, 0.9256], ["Mg", 0.4199, 0.5241, 0.7731], ["O", 0.576, 0.2339, 0.9593], ["Ti", 0.5192, 0.0858, 0.8513], ["O", 0.9425, 0.3246, 0.6158], ["O", 0.6886, 0.7913, 0.9327], ["O", 0.1213, 0.5871, 0.8673], ["Mg", 0.9029, 0.3241, 0.9241], ["O", 0.7646, 0.8898, 0.8626], ["Mg", 0.9183, 0.1205, 0.696], ["Mg", 0.6895, 0.6991, 0.5218], ["N", 0.1541, 0.5383, 0.7153], ["O", 0.3425, 0.1287, 0.7323], ["O", 0.6288, 0.0463, 0.6871], ["Mg", 0.0828, 0.8567, 0.7075], ["O", 0.0669, 0.7971, 0.561], ["Mg", 0.979, 0.7197, 0.7542], ["O", 0.375, 0.6448, 0.7362], ["O", 0.218, 0.9263, 0.6185], ["Mg", 0.3898, 0.0723, 0.5221], ["O", 0.3205, 0.5456, 0.6545], ["Mg", 0.6003, 0.421, 0.5519], ["Mg", 0.0863, 0.0227, 0.6431], ["Mg", 0.8411, 0.8334, 0.9145], ["N", 0.4026, 0.1542, 0.8229], ["Ti", 0.7854, 0.2811, 0.7492], ["O", 0.5067, 0.9771, 0.5012], ["Mg", 0.5189, 0.7006, 0.5783], ["Ti", 0.6818, 0.5729, 0.6093], ["O", 0.7111, 0.5717, 0.9681], ["Mg", 0.1754, 0.6151, 0.6601], ["Mg", 0.2428, 0.6704, 0.5429], ["Mg", 0.886, 0.8762, 0.6683], ["O", 0.397, 0.9907, 0.6649], ["O", 0.6592, 0.0768, 0.5733], ["N", 0.5233, 0.2332, 0.6446], ["O", 0.4763, 0.5555, 0.8251], ["N", 0.0021, 0.9568, 0.508], ["Mg", 0.3158, 0.2264, 0.7746], ["O", 0.9075, 0.3991, 0.9778], ["O", 0.3721, 0.1307, 0.5767], ["Mg", 0.8211, 0.3589, 0.6514], ["O", 0.6327, 0.5978, 0.8937], ["Ti", 0.624, 0.6604, 0.9406], ["Mg", 0.626, 0.0543, 0.7449], ["O", 0.6388, 0.6396, 0.4698], ["O", 0.7565, 0.3691, 0.5451], ["Mg", 0.7079, 0.0315, 0.6366], ["Mg", 0.1243, 0.7779, 0.6153], ["O", 0.6756, 0.4268, 0.6271], ["O", 0.3878, 0.8496, 0.4548], ["O", 0.2816, 0.9525, 0.5314], ["N", 0.3484, 0.8819, 0.9739], ["Ti", 0.5206, 0.3831, 0.6382], ["N", 0.8117, 0.6635, 0.616], ["O", 0.75, 0.5217, 0.8285], ["Ti", 0.2882, 0.5074, 0.6021], ["Mg", 0.391, 0.0227, 0.7714], ["N", 0.0907, 0.3746, 0.9138], ["Ti", 0.7172, 0.2155, 0.5414], ["O", 0.9482, 0.9641, 0.7093], ["Mg", 0.1862, 0.1645, 0.7123], ["O", 0.4734, 0.6834, 0.952], ["O", 0.0125, 0.6516, 0.9574], ["O", 0.9112, 0.3701, 0.7455], ["O", 0.9694, 0.4994, 0.5599], ["Mg", 0.8527, 0.5099, 0.5162], ["Mg", 0.4507, 0.6197, 0.6786], ["O", 0.6264, 0.8075, 0.5611], ["O", 0.7375, 0.875, 0.6472], ["Mg", 0.865, 0.9703, 0.7593], ["N", 0.8876, 0.3939, 0.469], ["O", 0.815, 0.1449, 0.6506], ["Mg", 0.8785, 0.8346, 0.5102], ["N", 0.1663, 0.0208, 0.9539], ["N", 0.1094, 0.1515, 0.4749], ["O", 0.5203, 0.7731, 0.6937], ["Mg", 0.6298, 0.9042, 0.897], ["Mg", 0.8942, 0.8187, 0.8352], ["Mg", 0.1219, 0.4295, 0.5513], ["Mg", 0.4943, 0.5224, 0.8798], ["O", 0.5094, 0.9396, 0.7499], ["O", 0.2542, 0.4082, 0.8486], ["O", 0.2642, 0.2654, 0.6748], ["O", 0.9862, 0.1902, 0.9527], ["O", 0.7232, 0.9995, 0.7838], ["Mg", 0.7714, 0.6863, 0.7535], ["O", 0.4944, 0.3667, 0.8814], ["O", 0.8953, 0.8801, 0.9703], ["Ti", 0.0242, 0.0242, 0.8587], ["Mg", 0.9872, 0.4904, 0.7226], ["N", 0.0614, 0.0711, 0.5849], ["Mg", 0.8731, 0.462, 0.794], ["O", 0.1318, 0.7635, 0.757], ["Mg", 0.4098, 0.527, 0.5302], ["O", 0.3037, 0.9241, 0.8012], ["O", 0.8469, 0.9021, 0.564], ["N", 0.431, 0.4309, 0.5877], ["O", 0.9069, 0.7167, 0.8811], ["O", 0.7632, 0.2562, 0.9046], ["O", 0.0466, 0.8946, 0.8324], ["Mg", 0.9985, 0.2655, 0.7777], ["O", 0.3394, 0.5613, 0.8918], ["O", 0.158, 0.2567, 0.7645], ["Ti", 0.2517, 0.9043, 0.9312], ["Mg", 0.7526, 0.8128, 0.5956], ["Mg", 0.0576, 0.6979, 0.9041], ["Ti", 0.3714, 0.8772, 0.8461], ["O", 0.9048, 0.5871, 0.7597], ["O", 0.9483, 0.9775, 0.9018], ["Mg", 0.6559, 0.7422, 0.6675], ["Mg", 0.0313, 0.3, 0.4763], ["O", 0.0205, 0.3996, 0.812], ["Ti", 0.8891, 0.6375, 0.6626], ["N", 0.4899, 0.4337, 0.6886], ["Mg", 0.29, 0.1206, 0.8701], ["O", 0.7813, 0.3033, 0.8051], ["O", 0.8525, 0.6729, 0.5248], ["Mg", 0.2415, 0.0348, 0.5782], ["Mg", 0.313, 0.4155, 0.6881], ["N", 0.5222, 0.9275, 0.8491], ["O", 0.203, 0.7728, 0.6753], ["Mg", 0.8056, 0.0426, 0.88], ["Mg", 0.3947, 0.1594, 0.6767], ["O", 0.2544, 0.5109, 0.5403], ["Mg", 0.0573, 0.4952, 0.959], ["O", 0.228, 0.5089, 0.9542]]}, "definitions": "The barrier for holes is the channel's valence edge less the insulator's, and that for electrons is the insulator's conduction edge less the channel's. By our own rule, the glass's valence edge passes over one filled level for every 20 anions, which in oxides usually puts it 0.2 to 0.7 eV under the highest, and with nitrogen can put it further. Its conduction edge passes over up to as many empty levels that are spread over fewer than ten atoms.", "run_times": ["r²SCAN and HSE06 on the channel's crystal in our DFT code (8 atoms): 64 s on 16 vCPUs (AMD EPYC).", "melt, quench and vibrations of the glass with PET-MAD, 6 runs (126 atoms): 1,205 to 3,466 s each on 4 vCPUs (AMD EPYC, Intel Xeon).", "r²SCAN relaxation of the glass in our DFT code, 6 runs (126 atoms): 212 to 1,013 s each on 16 vCPUs (AMD EPYC, Intel Xeon).", "levels of the glass in our DFT code, once with HSE06 and twice with dielectric-dependent PBE0, 6 runs (126 atoms): 487 to 698 s each on 16 vCPUs (AMD EPYC, Intel Xeon).", "melt and quench of the insulator on the channel with PET-MAD, 10 runs (289 atoms): 868 to 2,065 s each on 16 vCPUs (AMD EPYC, Intel Xeon).", "r²SCAN relaxation of the stack in our DFT code, 10 runs (289 atoms): 389 to 1,651 s each on 16 vCPUs (AMD EPYC, Intel Xeon)."]}